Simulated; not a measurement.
{"formula": "ScRu4B4", "space_group": "I4_1/acd", "property": "plasma frequency and Fermi velocity", "method": {"name": "r²SCAN", "program": "The DFT code and BoltzTraP2 26.3.1", "known_error": "In our tests on 28 metals, its plasma frequencies missed the measured ones by 13% in the median and were mostly too high, most of all in the magnets Fe and FeSn, at 1.7 and 2.6 times the measured."}, "notes": ["BoltzTraP2 interpolated the bands from 905 irreducible k-points. The sums over the Fermi surface are at 300 K, without spin–orbit coupling. The plasma frequency is Drude's, unscreened. All electrons are taken to have one mean free path λ, which isn't calculated. Correlations that make electrons heavier are left out."], "structure": {"origin_choice": 2, "cell": {"a": 7.345, "c": 14.906}, "sites": [["Sc", "8b", 0, 0.25, 0.125], ["Ru", "32g", 0.1145, 0.0961, 0.4365], ["B", "32g", 0.1362, 0.0812, 0.2939]], "relaxed_in": "r²SCAN", "starting_structure": "a calculated one from the Materials Project"}, "values": {"plasma_frequency_eV": 2.02, "rms_fermi_velocity_1e5_m_per_s": 1.43, "resistivity_times_mean_free_path_1e-16_ohm_m2": 18.5, "lowest_plasma_frequency_eV": 1.76, "highest_plasma_frequency_eV": 2.14, "resistivity_times_mean_free_path_along_best_axis_1e-16_ohm_m2": 16.8, "resistivity_times_mean_free_path_along_worst_axis_1e-16_ohm_m2": 23.4}, "ground_state": {"method": "r²SCAN", "program": "dft", "energy_above_hull_meV_per_atom": 61, "magnetic_order": "none"}, "notes_on_the_results": {"notes": ["The plasma frequency is 2.14 eV in the ab plane and 1.76 along c, with a root mean square of 2.02. On their own k-mesh, these sums have 0.86 states per eV and atom at the Fermi level.", "The resistivity times λ is 16.8 × 10⁻¹⁶ Ω m² in the ab plane and 23.4 along c, with a harmonic mean of 18.5."]}, "run_times": {"this_property": ["r²SCAN single point with band energies, 10 runs (36 atoms, 147 k-points): from 19 s (bands at 27 k-points) to 2.1 min (bands at 452 k-points) on 16 vCPUs (AMD EPYC), summing to 12 min.", "BoltzTraP2, band interpolation and Boltzmann transport, 5 runs (36 atoms, 13 bands): from 2 s (27 irreducible k-points) to 8 s (905 irreducible k-points) on 4 vCPUs (Intel Xeon), summing to 19 s.", "Together these used 3.3 vCPU-hours."]}}